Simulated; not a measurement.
{"formula": "AuScGeS3", "space_group": "Cmcm", "property": "orbital make-up of the electronic states", "method": {"name": "r²SCAN, with Löwdin's projections of the states", "program": "our DFT code", "known_error": "In our tests on 61 crystals, our DFT code and VASP agreed within 0.05 eV on a centre and 1 point on a share nine times in ten, but another choice of orbitals often changes a share by 10 to 60% of itself, and typically moves a centre by 0.1 eV, or by 0.3 for an early metal's d and 0.7 for a metal's p."}, "notes": ["Our DFT code projects the states on free atoms' orbitals, made orthogonal by Löwdin's method, and our own script averages over energy, so counts and shares are approximate.", "A shell's centre is the mean energy of the middle 80% of its filled states, over all its element's atoms, and its marks are the means around their 10% and 90% points. Its count includes its share of the bonds, so a formally empty shell has one too.", "Energies are from the valence-band top, and states are counted down to −12 eV, or −17 for Sc 3d, Ge 4s, Ge 4p and S 3p. A shell may have gaps between its marks, so its centre is a mean and needn't be a level. Weight in a distant band can pull a mark far out, and the centre too.", "The shares of the highest filled and the lowest empty state are means over any states that are degenerate with them. Those within 0.3 eV can differ, since a flatter band nearby can outweigh that state.", "The rest of the states lies in shells that aren't named, such as most elements' outer s, or in no orbital, as between the atoms. Most metals' empty p shells aren't projected on, so their neighbours' counts and shares take in part of that weight.", "The d shell of Sc is wide enough to take in part of the neighbours' states, so its weight in the filled states can be too high.", "These states are calculated without spin–orbit coupling, which would split Au 5d."], "structure": {"cell": {"a": 3.738, "b": 13.53, "c": 9.896}, "sites": [["Au", "4c", 0, 0.3355, 0.25], ["Sc", "4a", 0, 0, 0], ["Ge", "4c", 0, 0.6799, 0.25], ["S", "4c", 0, 0.0563, 0.25], ["S", "8f", 0, 0.3688, 0.0187]], "relaxed_in": "r²SCAN", "starting_structure": "a calculated one from the Open Quantum Materials Database"}, "values": {"filled_shells": {"Au 5d": {"electrons_per_atom": 9.5, "centre_eV": -4.18, "lower_mark_eV": -5.6, "upper_mark_eV": -2.1}, "Sc 3d": {"electrons_per_atom": 1.6, "centre_eV": null, "lower_mark_eV": null, "upper_mark_eV": -1.4}, "Ge 4s": {"electrons_per_atom": 1.8, "centre_eV": -7.17, "lower_mark_eV": -11.3, "upper_mark_eV": -1.0}, "Ge 4p": {"electrons_per_atom": 1.9, "centre_eV": null, "lower_mark_eV": null, "upper_mark_eV": -1.9}, "S 3p": {"electrons_per_atom": 4.7, "centre_eV": -3.23, "lower_mark_eV": -5.9, "upper_mark_eV": -1.3}}, "shares_within_0.3_eV_of_the_valence_band_top_percent": {"S 3p": 44, "Ge 4s": 21, "Au 5d": 16, "Ge 4p": 7, "Sc 3d": 5, "the rest": 7}, "shares_within_0.3_eV_of_the_conduction_band_bottom_percent": {"Sc 3d": 34, "Ge 4p": 28, "S 3p": 15, "Au 5d": 5, "Ge 4s": 1, "the rest": 17}, "shares_of_the_highest_filled_state_percent": {"S 3p": 44, "Ge 4s": 21, "Au 5d": 18, "Ge 4p": 8, "the rest": 9}, "shares_of_the_lowest_empty_state_percent": {"Sc 3d": 30, "Ge 4p": 24, "S 3p": 18, "Au 5d": 6, "Ge 4s": 2, "the rest": 19}}, "ground_state": {"method": "r²SCAN", "program": "our DFT code", "energy_above_hull_meV_per_atom": 96, "magnetic_order": "none"}, "notes_on_the_results": {"notes": ["Part of Sc 3d lies far down, among the s bands, which pull its lower mark down to −10.3 eV, and can pull its centre too, which comes out at −3.45 eV, so neither is given as a value.", "Part of Ge 4p lies far down, among the s bands, which pull its lower mark down to −12.2 eV, and can pull its centre too, which comes out at −4.94 eV, so neither is given as a value.", "The remaining notes are on the crystal's structure and ground state.", "At its size, the gap in r²SCAN is typically 20 to 40% too narrow, by our tests, and can be under half the real one."]}, "run_times": {"this_property": ["Our DFT code, r²SCAN single point with density of states (12 atoms, 192 k-points, 1,350-point k-mesh for the density of states): 29 s on 16 vCPUs (AMD EPYC)."]}}